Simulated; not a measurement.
{"formula": "LuNi2B2C", "space_group": "I4/mmm", "property": "sound speeds, the Debye temperature, and rough estimates of the thermal conductivity", "method": {"name": "Christoffel's equation for sound, starting from the crystal as relaxed in MS2", "program": "VASP 6.6.1", "run_in": "MS2", "by_quantity": ["Debye temperature, longitudinal speed of sound, transverse speed of sound: MS2, from the elastic constants"], "in_general": "The elastic constants, from strained cells in the ground state's own method, give the speeds and the Debye temperature. Cahill's model gives the conductivity of a glass, and Slack's formula a rough one for the crystal, with no scattering calculated and the anharmonicity guessed from Poisson's ratio. In our test on 51 measured crystals, with r²SCAN's elastic constants, Slack's was typically off by a factor of 2.6, either way. The ground state's own program gives the stresses. Our own scripts fit the elastic constants to them, and apply the published formulas."}, "values": {"longitudinal_sound_speed_of_a_polycrystal_in_km/s": 6.04, "shear_sound_speed_of_a_polycrystal_in_km/s": 3.12, "Debye_mean_of_the_sound_speeds_in_km/s": 3.44, "highest_sound_speed_in_any_direction_in_km/s": 6.75, "lowest_sound_speed_in_any_direction_in_km/s": 2.58, "acoustic_impedance_of_a_polycrystal_in_MRayl": 52.7, "Debye_temperature_from_the_elastic_constants_in_K": 471, "least_lattice_thermal_conductivity_at_300_K_by_Cahill's_model_in_W/(m_K)": 1.2, "lattice_thermal_conductivity_at_300_K_by_Slack's_formula_in_W/(m_K)": null}, "structure": {"cell": {"a": 3.437, "c": 10.512}, "sites": [["Lu", "2a", 0, 0, 0], ["Ni", "4d", 0, 0.5, 0.25], ["B", "4e", 0, 0, 0.3597], ["C", "2b", 0, 0, 0.5]], "relaxed_in": "MS2", "starting_structure": "a calculated one from the Materials Project"}, "notes_on_the_results": {"notes": ["Sound, from the elastic constants by VASP's MS2: in a polycrystal 6.04 km/s lengthwise and 3.12 in shear, from a bulk modulus of 205 GPa, a shear modulus of 85.1 GPa and a density of 8.72 g/cm³. Its acoustic impedance is 52.7 MRayl.", "The three waves' speeds in km/s are 5.84, 4.25 and 2.72 along a; 6.44, 2.72 and 2.72 along c. Over all directions they range from 2.58 to 6.75.", "Debye temperature: 471 K, from a mean speed of 3.44 km/s, which is over the single crystal's directions and weights the slowest waves most.", "Cahill's model gives 1.20 W/(m K) at 300 K for the conductivity that its lattice would have as a glass, which is roughly the least that it could have.", "In MS2 it is a metal, whose electrons carry and scatter heat, so Slack's estimate is left out."]}, "run_times": {"this_calculation": ["The learned potential PET-OMat, finite-difference Hessian to precondition DFT's relaxation, 4 runs (6 atoms): 10 to 11 s each on 4 vCPUs, summing to 43 s.", "VASP, MS2 relaxation in a fixed cell for the elastic constants, 4 runs (6 atoms, 20×20×20 k-mesh, 3 steps): 22 to 74 min each on 32 vCPUs, summing to 3.0 h.", "Together these used 96 vCPU-hours."]}}